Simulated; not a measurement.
{"formula": "NaBe2(BO3)F2", "space_group": "C2", "property": "second-order optical susceptibility", "method": {"name": "r²SCAN perturbation theory to third order, for the electrons at low frequency with the ions held", "program": "The DFT code, with our own scripts for the figures over directions", "known_error": "In our tests on 17 crystals with gaps over 1.5 eV in r²SCAN, a main entry was typically 15% from the one measured with infrared light and at worst 3 times it, in NaNO₂, and small entries were far rougher."}, "notes": ["The response has local fields but no excitons, and keeps r²SCAN's own gap, which is about 6.8 eV on its k-mesh, though a mesh can miss the band edges.", "d is half of χ⁽²⁾, in Voigt's notation with x along a, y along b and z normal to both. Symmetry, and Kleinman's at low frequency, gives the entries that aren't listed, and all change sign in the inverted crystal.", "A powder's d is Kurtz and Perry's root mean square over orientations, which ignores phase matching. The largest d is a size, without its sign.", "Miller's ratio is the powder's d over the cube of the mean linear susceptibility.", "The remaining notes are on the crystal's structure and ground state.", "The gap in r²SCAN is typically 20 to 30% too narrow, by our tests."], "caution": "Some of these results are doubtful; see the notes after them.", "values": {"powder_d_pm_per_V": 0.4, "largest_d_with_pump_and_harmonic_polarised_alike_pm_per_V": 0.58, "light_polarised_for_that_d": "along b", "d_pm_per_V": {"d22": 0.58, "d23": -0.47, "d14": 0.23, "d16": -0.08}, "refractive_indices_for_light_polarised": {"at θ = 66° from z and φ = 0° from x": 1.401, "along b": 1.487, "along c": 1.488}, "miller_ratio_pm_per_V": 0.276}, "structure": {"cell": {"a": 12.523, "b": 8.674, "c": 7.582, "beta": 113.76}, "sites": [["Na", "2a", 0, 0, 0], ["Na", "2a", 0, 0.3972, 0], ["Na", "2b", 0, 0.263, 0.5], ["Na", "2b", 0, 0.8555, 0.5], ["Be", "4c", 0.1805, 0.4866, 0.7985], ["Be", "4c", 0.188, 0.7652, 0.3004], ["Be", "4c", 0.2163, 0.0172, 0.8048], ["Be", "4c", 0.2237, 0.2348, 0.3047], ["B", "4c", 0.2104, 0.7539, 0.9749], ["B", "4c", 0.2258, 0.4958, 0.4844], ["O", "4c", 0.1993, 0.6751, 0.8118], ["O", "4c", 0.2048, 0.6739, 0.1268], ["O", "4c", 0.2205, 0.4139, 0.6354], ["O", "4c", 0.2244, 0.6529, 0.4859], ["O", "4c", 0.2328, 0.9099, 0.991], ["O", "4c", 0.2381, 0.4198, 0.3351], ["F", "4c", 0.0543, 0.4416, 0.7532], ["F", "4c", 0.0642, 0.8259, 0.247], ["F", "4c", 0.0888, 0.0594, 0.6938], ["F", "4c", 0.0963, 0.196, 0.1872]], "relaxed_in": "r²SCAN", "starting_structure": "a measured one from the Crystallography Open Database"}, "ground_state": {"method": "r²SCAN", "program": "dft", "energy_above_hull_meV_per_atom": 6, "magnetic_order": "none"}, "notes_on_the_results": {"notes": ["A vibration at Γ is imaginary, at 41i cm⁻¹, so in r²SCAN the crystal would distort, unless zero-point motion or heat holds it. The values are for the structure as it stands."]}, "run_times": {"this_property": ["r²SCAN DFPT Raman tensors and χ⁽²⁾ with their ground state (36 atoms, 2×2×2 k-mesh, 3×3×3 k-mesh for the density and further k-points of its own for the field's response): 74 s on 16 vCPUs (Intel Xeon)."]}}